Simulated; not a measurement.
{"formula": "SrZnGa3", "space_group": "I-4m2", "property": "electric field gradients and quadrupole couplings", "method": {"name": "r²SCAN", "program": "dft", "known_error": "In our tests on 74 crystals, 83 quadrupole couplings of various elements lay typically 10% from the measured ones, and within 25% four times in five, though small ones can be far off."}, "notes": ["The gradients are for atoms at rest. Vzz is the tensor's principal value of largest size. A coupling is the size of eQVzz/h, for the isotope's tabulated quadrupole moment Q (Stone, IAEA, INDC(NDS)-0833, 2021). A site's number counts its element's sites in the structure's order."], "caution": "Some of these results are doubtful; see the notes after them.", "values": {"sites": {"Sr": {"Vzz_1e21_V_per_m2": 2.26, "asymmetry": 0.0, "isotope": "87Sr", "quadrupole_coupling_size_MHz": 16.7, "highest_NQR_line_MHz": 2.78}, "Zn": {"Vzz_1e21_V_per_m2": -4.29, "asymmetry": 0.0, "isotope": "67Zn", "quadrupole_coupling_size_MHz": 12.7, "highest_NQR_line_MHz": 3.8}, "Ga1": {"Vzz_1e21_V_per_m2": -5.55, "asymmetry": 0.0, "Vzz_axis": "along c", "isotope": "69Ga", "quadrupole_coupling_size_MHz": 23.0, "highest_NQR_line_MHz": 11.5}, "Ga2": {"Vzz_1e21_V_per_m2": 1.4, "asymmetry": 0.82, "Vzz_axis": "at right angles to c", "isotope": "69Ga", "quadrupole_coupling_size_MHz": 5.8, "highest_NQR_line_MHz": 3.21}}}, "structure": {"cell": {"a": 4.321, "c": 10.909}, "sites": [["Sr", "2a", 0, 0, 0], ["Zn", "2c", 0, 0.5, 0.25], ["Ga", "2d", 0, 0.5, 0.75], ["Ga", "4e", 0, 0, 0.3835]], "relaxed_in": "r²SCAN", "starting_structure": "a calculated one from the Alexandria database"}, "ground_state": {"method": "r²SCAN", "program": "dft", "energy_above_hull_meV_per_atom": 0, "magnetic_order": "none"}, "notes_on_the_results": {"notes": ["By Löwdin's projections, Ga1's p orbital along the axis of Vzz holds 0.79 electrons, and the two across it 0.74 each on average; Ga2's p orbital along the axis of Vzz holds 0.75 electrons, and the two across it 0.87 each on average. These counts move charge from anions to cations, so they compare only between sites with like neighbours, and to about 0.03 electron. In our tests an imbalance of under 0.2 electron followed the gradient poorly.", "At Sr and Zn, a coarser mesh of k-points may change the gradient by up to a quarter, or by 0.04 × 10²¹ V/m² where it is small.", "Where the asymmetry is near 1, Vzz's sign and axis say little."]}, "run_times": {"this_property": ["r²SCAN single point with electric field gradients, 2 runs (5 atoms): 25 s (1,944 k-points) and 53 s (4,000 k-points) on 4 vCPUs (AMD EPYC).", "r²SCAN single point (5 atoms, 864 k-points): 17 s on 4 vCPUs (AMD EPYC).", "Together these used 6.3 vCPU-minutes."]}}